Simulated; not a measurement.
{"formula": "BiF3", "space_group": "Cmcm", "property": "relaxed structure and formation energy", "method": {"name": "r²SCAN", "program": "dft", "known_error": "On oxides and halides in our tests, it missed measured formation enthalpies by 0.07 eV per atom and volumes by 1% on average. Its competing phases and elements may have used any of our builds. Put on one zero, their energies agreed within 0.13 meV per atom in nine of ten, but about one magnetic run in fifty ended in another state."}, "notes": ["A learned potential took the relaxation's first steps, and DFT finished it. No distortion of lower symmetry was looked for, except any that an order of spins or orbitals brings, so the crystal may be unstable against one.", "The values with spin–orbit coupling rest on a further run, with no atom moved. All the others leave it out. In our tests on four compounds of Pb, formation energies lay 0.12 eV per atom below measured enthalpies on average without the coupling, and 0.03 below with it.", "The hull is built from a list of measured and predicted phases of these elements, in the same method. Most of those were relaxed by a learned potential and then loosely by DFT, which in a few left the potential's cell as it was.", "Without spin–orbit coupling, which lowers free atoms of Tl, Pb, Bi and Po, the cohesive energy is too high.", "A label such as F1 counts that element's sites, in the structure's order.", "The formation energy is relative to rhombohedral Bi and F₂ molecules.", "Without spin–orbit coupling, the gap in r²SCAN of a compound of Pb, Bi or Po can be far wider than the real one, as it is in PbTe and Bi₂Te₃.", "With spin–orbit coupling a gap in r²SCAN is usually too narrow, so it needn't be nearer the real one than the gap without."], "values": {"formation_energy_eV_per_atom": -2.602, "energy_above_hull_meV_per_atom": 10, "cohesive_energy_eV_per_atom": 3.83, "band_gap_eV": 5.49, "gap_is_direct": false, "least_direct_gap_eV": 5.54, "density_g_per_cm3": 8.11, "volume_Å3_per_atom": 13.61, "magnetic_order": "none", "formation_energy_with_spin_orbit_eV_per_atom": -2.447, "band_gap_with_spin_orbit_eV": 4.61, "least_direct_gap_with_spin_orbit_eV": 4.66, "dimensions_of_bonding": 3, "is_polar": false, "nearest_neighbours_Å": {"Bi–F": 2.21}, "neighbours": {"Bi": "9 F at 2.21 to 2.57 Å", "F1": "3 Bi (1 at 2.21 and 2 at 2.57 Å)", "F2": "3 Bi (2 at 2.40 and 1 at 2.44 Å)"}, "shortest_distances_of_other_pairs_Å": {"Bi–Bi": 3.82}, "lowest_mixture_of_other_formulas": [{"formula": "Bi2F7", "space_group": "P2_1/m", "share_of_atoms": 0.964, "formation_energy_eV_per_atom": -2.383, "structure_is_by_analogy": true}, {"formula": "Bi", "share_of_atoms": 0.036}], "energy_above_that_mixture_meV_per_atom": -304}, "measured": ["Measured on BiF3 (phase not stated): cohesive energy 3.47 eV per atom (heats of formation).", "Measured on BiF3 (phase not stated): density 8.3 g/cm³.", "Measured on BiF3 (cubic D03 type, Fm-3m): density 8.73 g/cm³.", "Measured on BiF3 (phase not stated): density 8.25 g/cm³ (293 K).", "Measured on BiF3 (cubic, Fm-3m): formation enthalpy -910.4 kJ/mol, or -2.359 eV/atom (298 K).", "Measured on BiF3 (phase not stated): formation enthalpy -211 kcal/mol (298 K).", "Measured on BiF3 (phase not stated): formation enthalpy -900 kJ/mol (298 K).", "Measured on BiF3 (Fm-3m): volume 12.09 Å³/atom (295 K, diffraction).", "Measured on BiF3 (Fm-3m): volume 12.10 Å³/atom (295 K, diffraction)."], "structure": {"cell": {"a": 3.818, "b": 7.868, "c": 7.248}, "sites": [["Bi", "4c", 0, 0.2494, 0.25], ["F", "4c", 0, 0.968, 0.25], ["F", "8f", 0, 0.3358, 0.5732]], "relaxed_in": "r²SCAN", "before_relaxation": {"source": "a calculated one from the Alexandria database", "space_group": "Cmcm", "cell": {"a": 3.828, "b": 8.005, "c": 7.309}, "sites": [["Bi", "4c", 0, 0.2464, 0.25], ["F", "4c", 0, 0.9642, 0.25], ["F", "8f", 0, 0.3361, 0.5717]]}}, "notes_on_the_results": {"notes": ["Through its 9 F, Bi shares faces with 2 Bi, edges with 4 Bi, and corners with 4 Bi.", "The crystal lies 10 meV per atom above another structure of this formula, in space group Pnma. That structure has a formation energy of −2.612 eV per atom and 13.9 Å³ per atom, and is listed with 16 atoms in its primitive cell. On its own mesh of k-points, that structure's gap is 5.3 eV in r²SCAN.", "No moments survive from a start with parallel spins.", "The band gap is indirect, from a point near k = (0.52, 0, 0.48) to a point near k = (0, 1, 0.2). The least direct gap lies at a point near k = (0, 1, 0.27). Here k is in the reciprocal axes of the conventional cell."]}, "run_times": {"relaxation_and_ground_state": ["The learned potential PET-MAD, first guess at the structure, which DFT may not use (8 atoms): 16 s on 4 vCPUs (AMD EPYC).", "r²SCAN single point, 2 runs (8 atoms): 5 s (75 k-points) and 9 s (108 k-points, spin-polarised) on 4 vCPUs (AMD EPYC).", "r²SCAN relaxation (8 atoms, 108 k-points, 8 steps): 12 s on 4 vCPUs (AMD EPYC).", "r²SCAN relaxation (8 atoms, 400 k-points, 2 steps): 5 s on 16 vCPUs (AMD EPYC).", "r²SCAN single point with band energies, 3 runs (8 atoms, 108 k-points): from 6 s (bands at 13 k-points) to 11 s (bands at 119 k-points) on 4 vCPUs (AMD EPYC), summing to 24 s.", "r²SCAN+SOC single point with band energies (8 atoms, 75 k-points, bands at 13 k-points): 11 s on 4 vCPUs (AMD EPYC).", "r²SCAN+SOC single point with band energies (8 atoms, 75 k-points, with a search for the band edges over many further k-points): 3 s on 16 vCPUs (AMD EPYC).", "Together these used 7.3 vCPU-minutes."]}}